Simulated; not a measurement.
{"formula": "Ge5Se4S", "space_group": "C2/m", "property": "relaxed structure and formation energy", "method": {"name": "r²SCAN", "program": "dft", "known_error": "On compounds other than oxides and halides in our tests, it missed measured formation enthalpies by 0.06 eV per atom and volumes by 1.6% on average. Its competing phases and elements may have used any of our builds. Put on one zero, their energies agreed within 0.13 meV per atom in nine of ten, but about one magnetic run in fifty ended in another state."}, "notes": ["A learned potential took the relaxation's first steps, and DFT finished it. No distortion of lower symmetry was looked for, except any that an order of spins or orbitals brings, so the crystal may be unstable against one.", "The hull is built from a list of measured and predicted phases of these elements, in the same method. Most of those were relaxed by a learned potential and then loosely by DFT, which in a few left the potential's cell as it was.", "A label such as Ge1 counts that element's sites, in the structure's order.", "The formation energy is relative to diamond Ge, trigonal Se and orthorhombic S₈.", "Our list of phases has no other structure of this formula, so none was compared."], "caution": "Some of these results are doubtful; see the notes after them.", "structure": {"cell": {"a": 13.07, "b": 3.947, "c": 9.663, "beta": 119.5}, "sites": [["Ge", "2a", 0, 0, 0], ["Ge", "4i", 0.1965, 0, 0.7944], ["Ge", "4i", 0.4025, 0, 0.5953], ["Se", "4i", 0.1983, 0, 0.3027], ["Se", "4i", 0.3979, 0, 0.0983], ["S", "2c", 0, 0, 0.5]], "relaxed_in": "r²SCAN", "before_relaxation": {"source": "a calculated one from the Alexandria database", "space_group": "C2/m", "cell": {"a": 13.179, "b": 3.974, "c": 9.717, "beta": 119.5}, "sites": [["Ge", "2a", 0, 0, 0], ["Ge", "4i", 0.1964, 0, 0.7938], ["Ge", "4i", 0.4029, 0, 0.5954], ["Se", "4i", 0.198, 0, 0.3025], ["Se", "4i", 0.3978, 0, 0.0982], ["S", "2c", 0, 0, 0.5]]}}, "values": {"formation_energy_eV_per_atom": -0.131, "energy_above_hull_meV_per_atom": 120, "cohesive_energy_eV_per_atom": 3.38, "band_gap_eV": 0.0, "states_at_fermi_level_per_eV_per_atom": 0.001, "unenhanced_sommerfeld_coefficient_mJ_per_K2_per_mol_of_atoms": 0.002, "density_g_per_cm3": 5.44, "volume_Å3_per_atom": 21.69, "magnetic_order": "none", "dimensions_of_bonding": 3, "is_polar": false, "nearest_neighbours_Å": {"Ge–S": 2.74, "Ge–Se": 2.77}, "neighbours": {"Ge1": "6 Se (2 at 2.79 and 4 at 2.80 Å) [GeSe₆ octahedron]", "Ge2": "1 S at 2.74 Å and 5 Se (2 at 2.78 and 3 at 2.82 Å) [GeSSe₅ octahedron]", "Ge3": "2 S at 2.74 Å and 4 Se (1 at 2.77, 2 at 2.81 and 1 at 2.82 Å) [GeS₂Se₄ octahedron]", "Se1": "6 Ge at 2.77 to 2.82 Å", "Se2": "6 Ge (2 at 2.78, 2 at 2.80 and 2 at 2.82 Å)", "S": "6 Ge at 2.74 Å"}, "shortest_distances_of_other_pairs_Å": {"Ge–Ge": 3.81}, "lowest_mixture_of_other_formulas": [{"formula": "GeSe2", "space_group": "P2_1/c", "share_of_atoms": 0.6, "formation_energy_eV_per_atom": -0.317, "structure_is_from": "the Materials Project"}, {"formula": "Ge", "share_of_atoms": 0.25}, {"formula": "GeS2", "space_group": "P2_1/c", "share_of_atoms": 0.15, "formation_energy_eV_per_atom": -0.402, "structure_is_from": "the Materials Project"}], "energy_above_that_mixture_meV_per_atom": 120}, "notes_on_the_results": {"notes": ["The states at the Fermi level are averaged over about 0.1 eV. The mesh of k-points doesn't resolve so few, so they and the Sommerfeld coefficient are only rough.", "Through its 6 Se, Ge1 shares edges with 12 Ge, and corners with 6 Ge (Ge–Se–Ge 177 to 178°). Through its 5 Se and 1 S, Ge2 shares edges with 12 Ge, and corners with 6 Ge (Ge–S/Se–Ge 178 to 180°). Through its 4 Se and 2 S, Ge3 shares edges with 12 Ge, and corners with 6 Ge (Ge–S/Se–Ge 177 to 180°).", "No moments survive from a start with parallel spins.", "Any gap is under 0.05 eV, as the valence and conduction bands touch or nearly do. They are at most 0.01 eV apart.", "Its bands, in r²SCAN, touch or overlap only slightly, and that functional can close a real gap."]}, "run_times": {"relaxation_and_ground_state": ["The learned potential PET-MAD, first guess at the structure, which DFT may not use (10 atoms): 13 s on 4 vCPUs (AMD EPYC).", "r²SCAN single point (10 atoms, 48 k-points, spin-polarised): 9 s on 4 vCPUs (AMD EPYC 9R45).", "r²SCAN relaxation, 2 runs (10 atoms, 200 k-points): 18 s (2 steps) and 58 s (6 steps) on 4 vCPUs (Intel Xeon).", "r²SCAN single point with band energies, 2 runs (10 atoms, 108 k-points): 13 s (bands at 28 k-points) and 38 s (bands at 180 k-points) on 4 vCPUs (Intel Xeon 6975P-C).", "Together these used 9.9 vCPU-minutes."]}}